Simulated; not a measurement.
{"formula": "K3V5S10", "space_group": "P1", "property": "band gap", "method": {"name": "HSE06, without phonons or spin–orbit coupling", "program": "dft", "known_error": "In our tests on 44 magnetic insulators of 3d metals, HSE06 missed the measured gap, mostly an edge of absorption, by 0.7 eV on average, and was usually too wide."}, "notes": ["HSE06 can open a false gap in a magnetic chalcogenide, pnictide or intermetallic compound of V, Cr, Fe, Co or Ni that is really a metal, or make a real gap far too wide: in one of our tests three times the measured one.", "Coordinates of k are in the reciprocal axes of the conventional cell.", "The remaining notes are on the crystal's structure and ground state.", "r²SCAN can choose the wrong magnetic order, or give one to a crystal that really has none."], "caution": "The crystal's structure or ground state is in some doubt; see the notes after the results.", "values": {"band_gap_eV": 0.83, "gap_type": "direct", "valence_top_at": "zone-boundary point k = (0, 0.5, 0.5)", "conduction_bottom_at": "zone-boundary point k = (0, 0.5, 0.5)", "least_direct_gap_eV": 0.83}, "structure": {"cell": {"a": 6.03, "b": 8.589, "c": 9.075, "alpha": 62.66, "beta": 70.16, "gamma": 76.33}, "sites": [["K", "1a", 0, 0, 0], ["K", "1a", 0.18, 0.9838, 0.3769], ["K", "1a", 0.6286, 0.9841, 0.7542], ["V", "1a", 0.132, 0.4894, 0.182], ["V", "1a", 0.3185, 0.4872, 0.7523], ["V", "1a", 0.5048, 0.4868, 0.3736], ["V", "1a", 0.6863, 0.4869, -0.009], ["V", "1a", 0.8801, 0.4815, 0.5626], ["S", "1a", 0.0677, 0.3253, 0.0418], ["S", "1a", 0.1486, 0.6713, 0.3022], ["S", "1a", 0.2453, 0.3066, 0.6428], ["S", "1a", 0.3469, 0.6668, 0.8967], ["S", "1a", 0.4699, 0.295, 0.2549], ["S", "1a", 0.5493, 0.6775, 0.4901], ["S", "1a", 0.6492, 0.3062, 0.8484], ["S", "1a", 0.7592, 0.6654, 0.1013], ["S", "1a", 0.863, 0.3012, 0.4418], ["S", "1a", 0.94, 0.6479, 0.7031]], "relaxed_in": "r²SCAN", "starting_structure": "a calculated one from the Alexandria database"}, "ground_state": {"method": "r²SCAN", "program": "dft", "energy_above_hull_meV_per_atom": 19, "band_gap_eV": 0.14, "magnetic_order": "ferromagnetic", "kind_of_order_is_decided_in_this_method": false}, "notes_on_the_results": {"notes": ["Both edges belong to the majority spin.", "The remaining notes are on the crystal's structure and ground state.", "The magnetic order is undecided, since the lowest states are too close to rank with confidence.", "Calculated moments can open a gap as narrow as this crystal's in one that is really a metal, as r²SCAN's do in TaSe₂, though a real gap may also be wider."]}, "run_times": {"this_property": ["HSE06 single point with band energies, 3 runs (18 atoms, 24 k-points, spin-polarised): from 2.2 min (bands at 7 k-points) to 3.4 min (bands at 8 k-points) on 16 vCPUs (Intel Xeon), summing to 8.9 min.", "PBEsol+U single point, 6 runs (18 atoms, 8 k-points, spin-polarised): 15 to 27 s each on 4 vCPUs (Intel Xeon), summing to 2.4 min.", "PBEsol+U search for the lowest filling of the orbitals (18 atoms, 8 k-points, spin-polarised, light settings): 5.0 min on 4 vCPUs (Intel Xeon).", "Together these used 2.9 vCPU-hours."]}}